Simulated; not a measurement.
{"formula": "TiSnO4", "space_group": "I4_1md", "property": "band gap's change with temperature", "method": {"name": "the non-adiabatic theory of Allen, Heine and Cardona, with r²SCAN's electrons and harmonic phonons from displaced atoms in a supercell", "program": "VASP 6.6.1, with our DFT code for the Born charges and the electronic permittivity; UPET 0.3.1 for the learned potentials; phonopy 4.13.0 to test the phonons; and our own scripts for the force constants, the longest polar waves and Fröhlich's estimate", "known_error": "In our tests on tetrahedral group IV, III–V and II–VI semiconductors, 12 slopes near 300 K were typically 12% off measurement, mostly too gentle, and 15 zero-point shifts 40% off (most against the values in Miglio et al., arXiv:2011.12765), mostly too large in size, but other crystals may err far more: in LiH the method missed nearly all of the gap's measured fall from 0 to 300 K."}, "notes": ["Each shift, and each change of the cell, is from the static crystal, whose atoms are at rest. A band edge's shift is positive upward in energy. The edges' wave vectors are the ground state's, and a real or warm crystal may order its valleys otherwise. Excitons, spin–orbit coupling and the phonons' anharmonicity are left out.", "The phonons were calculated in one supercell, of 96 atoms and with one wave vector for its electrons, and interpolated to a mesh of 14×14×14, with a correction for longer polar waves.", "A broadening of the levels by 20 meV leaves the polar phonons' part of the slope unsure by about 20%, and usually too steep.", "The interpolation has the atoms' dipoles but not their quadrupoles, which overstates the piezoelectric coupling to sound, and can steepen the gap's fall by a few hundredths of a meV/K.", "The real gap of some compounds of divalent Sn widens with warming. If this is such a crystal, even the slope's sign may be wrong. After our tests, and with our DFT code, this method gave PbTe +0.03 meV/K in all and −0.08 at a fixed lattice, against a measured +0.3 to +0.5 (quoted in arXiv:1809.02643).", "Fröhlich's binding, αħω, is what the field of the polar phonons alone would give a carrier at its band edge, and is only for comparison. Its mass is the square of the mean of √m over directions and over the edge's bands, a polar phonon's energy from the edge.", "The remaining notes are on the crystal's structure and ground state.", "The gap in r²SCAN is typically 20 to 30% too narrow, by our tests."], "caution": "Some of these results are doubtful; see the notes after them.", "values": {"slope_at_300_K_meV_per_K": null, "zero_point_shift_meV": null, "shift_at_300_K_meV": null, "change_from_0_to_300_K_meV": null, "band_gap_at_300_K_in_r²SCAN_eV": null, "by_vibrations_at_a_fixed_lattice": {"slope_at_300_K_meV_per_K": -0.21, "zero_point_shift_meV": -401, "shift_at_300_K_meV": -419}, "valence_edge_at_a_fixed_lattice": {"at": "Γ", "slope_at_300_K_meV_per_K": 0.21, "zero_point_shift_meV": 236, "shift_at_300_K_meV": 264}, "conduction_edge_at_a_fixed_lattice": {"at": "Γ", "slope_at_300_K_meV_per_K": 0.0, "zero_point_shift_meV": -166, "shift_at_300_K_meV": -155}, "frohlich_coupling": {"hole": 3.0, "electron": 2.5}, "frohlich_binding_meV": {"hole": 231, "electron": 191}, "frohlich_mass_m_e": {"hole": 1.7, "electron": 1.2}, "mean_electronic_permittivity": 5.4, "mean_static_permittivity": 58.5, "mean_polar_phonon_meV": 78, "mean_phonon_meV": 48, "rms_displacement_along_one_axis_pm": {"O": {"0 K": 5.3, "300 K": 7.1}, "Ti": {"0 K": 4.1, "300 K": 7.2}, "Sn": {"0 K": 3.0, "300 K": 5.6}}}, "structure": {"cell": {"a": 6.618, "c": 6.177}, "sites": [["Ti", "4a", 0, 0, 0], ["Sn", "4a", 0, 0, 0.4978], ["O", "8b", 0, 0.1932, 0.7589], ["O", "8b", 0, 0.1965, 0.2363]], "relaxed_in": "r²SCAN", "starting_structure": "a calculated one from the Alexandria database"}, "ground_state": {"method": "r²SCAN", "program": "our DFT code", "energy_above_hull_meV_per_atom": 49, "band_gap_eV": 2.2, "band_gap_with_spin_orbit_eV": 2.2, "magnetic_order": "none"}, "notes_on_the_results": {"notes": ["The thermal expansion is left out, since in the learned potential PET-OMAD, which relaxes the structure in place of DFT, some modes change so steeply with strain that the approximation fails by 300 K, as it does near a soft mode or in a very anharmonic crystal.", "Taken at face value it gives a mean linear coefficient of 14.6 × 10⁻⁶/K.", "Without the expansion there are no totals, and the values at a fixed lattice aren't those of a real crystal.", "Halving that mesh moves the shifts at 0 and 300 K by 7 and 7 meV, and the slope by 0.01 meV/K.", "In VASP's runs for the vibrations, the gap between the wave vectors of the ground state's edges is 2.21 eV before any shift.", "The remaining notes are on the crystal's structure and ground state.", "Another structure of this formula, one from the Materials Project in space group Cmmm, lies 24 meV per atom below the crystal."]}, "run_times": {"this_property": ["Our DFT code, r²SCAN single point (12 atoms, 5×5×5 k-mesh): 7 s on 4 vCPUs (Intel Xeon).", "Our DFT code, r²SCAN DFPT permittivity and Born charges with their ground state (12 atoms, 5×5×5 k-mesh, further k-points of its own for the field's response): 9 s on 16 vCPUs (AMD EPYC).", "The learned potential PET-OMAD, relaxation, and quasi-harmonic phonons in supercells (12-atom unit cell): 77 s on 4 vCPUs (AMD EPYC)."]}}